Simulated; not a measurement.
{"formula": "Rb2Pd3Se4", "space_group": "Fddd", "property": "point defect", "of": {"defect": "O on Se's site"}, "method": {"name": "HSE06 supercell at one k-point, with the atoms held where r²SCAN+rVV10 left them after a search in PBEsol, and corrected for its size", "program": "VASP 6.6.1, with our DFT code for the band gap and the permittivities, and pydefect 0.10.1 for the correction"}, "notes": ["Charges from +2 to −2 were calculated, in a supercell of 54 atoms whose images lie 11.0 Å apart. There, at one mean-value k-point, away from Γ, VASP relaxed 15 defect structures with PBEsol, and then, with r²SCAN+rVV10, the best at each charge that the defect held. A relaxation stops, often at its first step in the second functional, once it is predicted to gain under 4 meV more in the first or 8 meV in the second, and that gain is counted. One that runs out of steps may have up to 50 meV left. The size correction (after Kumagai and Oba) uses a static permittivity of 8.7 to 10.7 by axis.", "VASP then ran HSE06 on one of the defect's structures and on the perfect cell, with the atoms held. Those are the states that were stable in r²SCAN or might become so, and the hybrid hasn't tested any other charge. The valence-band top is the perfect cell's highest level, moved by r²SCAN's step from its k-point to the true top, and the gap of 1.6 eV is HSE06's by our DFT code.", "An electron that might trap itself beside it wasn't sought. Only the nearest neighbours are listed, so longer bonds may be left out."], "caution": "The crystal's structure or ground state is in some doubt; see the notes after the results.", "structure": {"origin_choice": 2, "cell": {"a": 6.36, "b": 11.051, "c": 26.861}, "sites": [["Rb", "16g", 0.125, 0.125, 0.5502], ["Pd", "8a", 0.125, 0.125, 0.125], ["Pd", "16g", 0.125, 0.125, 0.3746], ["Se", "32h", 0.1217, 0.2914, 0.0637]], "relaxed_in": "r²SCAN+rVV10", "starting_structure": "a calculated one from the Materials Project"}, "values": {"host_band_gap_eV": 1.63, "stable_charges": [0], "transition_levels": []}, "ground_state": {"method": "r²SCAN+rVV10", "program": "our DFT code", "energy_above_hull_meV_per_atom": 0, "magnetic_order": "none"}, "notes_on_the_results": {"notes": ["The defect is neutral at every Fermi level, with no level found in the gap. No positive state was found to be stable in the gap. No negative state was found to be stable in the gap.", "Counting from the valence-band top, the study from r²SCAN+rVV10's energies, in the same gap, has no level in the gap.", "At a charge of 0, it has 3 Pd at 2.09 Å, where Se had 3 Pd at 2.47 Å, and lies 0.5 Å off the site.", "The remaining notes are on the crystal's structure and ground state.", "At its size, the gap in r²SCAN+rVV10 is typically 20 to 40% too narrow, by our tests, and can be under half the real one."], "on_the_method": {"known_error": "This sort of defect wasn't checked systematically, but donors' levels deeper than 0.1 eV were 0.3 eV from measured ones on average, and anion vacancies' 0.5 eV."}}, "run_times": {"this_property": ["Our DFT code, r²SCAN single point, 2 runs (18 atoms): 17 s (20 k-points) and 32 s (96 k-points) on 4 vCPUs (AMD EPYC).", "Our DFT code, r²SCAN single point with band energies, 3 runs (18 atoms, 20 k-points): from 12 s (bands at 34 k-points) to 15 s (bands at 43 k-points) on 16 vCPUs (AMD EPYC), summing to 40 s.", "Our DFT code, HSE06 single point with band energies (18 atoms, 50 k-points, bands at 4 k-points): 5.9 min on 32 vCPUs (AMD EPYC).", "Our DFT code, r²SCAN single point with band energies (18 atoms, 75 k-points, bands at 4 k-points): 14 s on 4 vCPUs (AMD EPYC).", "Our DFT code, r²SCAN DFPT Γ-point phonons, permittivity and Born charges with their ground state (18 atoms, 75 k-points, further k-points of its own for the field's response): 2.0 min on 16 vCPUs (AMD EPYC).", "pydefect, finite-size charge corrections, 14 runs: 1 to 3 s each on 4 vCPUs, summing to 28 s.", "Its runs, timed or not, include those on the perfect crystal, and the semilocal search for the defect's structures."]}}